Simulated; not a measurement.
{"material": "amorphous SiO₂/largely crystalline HfO₂ with an oxide layer of 75% B and 25% Nb", "family": "dipole layers between amorphous silica and largely crystalline hafnia", "design": {"dopant": "Nb", "codopant": "B", "share": 75}, "added_cations_1e14_per_cm2": {"B": 5.44, "Nb": 1.81}, "method": "Learned potentials made this structure. NEP89 quenched the two films, and PET-MAD relaxed them, and then, with every mass set to 25 u, melted the middle of the stack at 5000 K, held it at 3200 K for 4.5 ps, cooled it to 1400 K in 9 ps and then to 100 K, and relaxed it. r²SCAN at 500 eV (PAW, Γ point, dipole correction) then relaxed it for up to 12 steps, towards 0.12 eV/Å. Atoms tagged 0 stayed where the potentials put them, and those tagged 2 moved as one body. The undoped stacks' and crystalline oxides' values were calculated beforehand in the DFT code, with the same PAW files. A threshold shift is the vacuum step of a blank, which is the same stack with a layer of HfO₂, less this stack's.", "check_against_measurements": "This method missed its check: for six elements, differences between mean shifts were 0.32 V off, where 0.25 was allowed and predicting no change gives 0.44. That supports a large change's direction, and not its size. The other quantities are unchecked. No measured shift was compared for B. No measured shift was compared for Nb.", "limits": "There is no silicon channel, gate metal or fixed charge, and the layer was put at the interface by hand. The potentials have no explicit long-range electrostatics. PET-MAD's energies favour large dipoles more than r²SCAN's do, so it probably exaggerates differences between layers. The slab's free faces can set its gap. The melt's height is fixed by an assumed volume for each oxide, which the added thickness mostly repeats.", "note": "This is one small glass. Its step scatters from glass to glass by 0.6 to 1.2 V, depending on the layer, so only the mean of many is a prediction. A state's shares are as the DFT code divides it among the atoms, and another division would give other shares.", "zero_of_the_shifts": "The blank only adds HfO₂ to HfO₂, which should shift nothing, yet its vacuum step lies 0.26 ± 0.05 V from that of the stack with no layer, for an unknown cause. So the zero of these shifts is unsure by about that much, and those from the blank were mostly more negative than the measured ones. This layer's mean shift is negative from the blank and positive from the stack with no layer, so the calculation doesn't show which way it moves a threshold.", "threshold_shift_of_all_cells_V": {"mean": -0.099, "standard_error": 0.079, "cells": 126, "mean_from_the_stack_with_no_layer": 0.168}, "r2SCAN": {"vacuum_step_hafnia_less_silica_eV": -1.957, "slab_gap_eV": 2.897, "highest_filled_state_shares": {"Si": 0.04, "O": 0.94, "Hf": 0.0, "B": 0.0, "Nb": 0.02}, "lowest_empty_state_shares": {"Si": 0.01, "O": 0.32, "Hf": 0.05, "B": 0.02, "Nb": 0.6}, "threshold_shift_V": 0.484, "largest_force_left_eV_per_angstrom": 0.087, "dopants": {"B": {"effective_coordination_number": 3.04, "oxygen_bond_angstrom": 1.391, "share_of_its_oxygens_on_Si": 0.22, "share_of_its_oxygens_on_Hf": 0.61}, "Nb": {"effective_coordination_number": 3.93, "oxygen_bond_angstrom": 1.873, "share_of_its_oxygens_on_Si": 0.38, "share_of_its_oxygens_on_Hf": 0.38}}, "Si_O_Si_bridges": 44, "oxygens_on_one_Si": 9, "O_O_bonds": 0}, "structure_from_the_learned_potentials": {"cell_angstrom": [10.5, 10.5, 29.0], "elements": "Si Si O O O O O Si O O Si O O O Si O O O Si O O Si Si O O O O Si O O O O Si O Si O Si O Si O O O O O Si O Si Si Si O O Si Si O O O O O O Si O O O O O Si O Si Si O Si O O O O Hf O Hf Hf Hf O O O O O O Hf Hf Hf O O O Hf Hf Hf O O O O O Hf O O O O Hf Hf O O Hf O Hf O O O Hf Hf O O O Hf Hf O O Hf O Hf Hf O Hf O Hf O O O O O O O O O O O O B B O B O O O O O O Nb B B O O Nb O O O B O O", "tags": "0001110101000000110010010001101100011110110111111000000001011011000101102221221221121121121221121121222211112222121212121211112221221111111122221111111111111111111111", "positions_angstrom": [[7.484, 8.54, 6.265], [7.099, 0.85, 6.254], [1.597, 6.34, 5.923], [4.961, 10.459, 12.078], [7.268, 6.171, 13.238], [0.217, 8.54, 11.425], [4.735, 9.194, 8.932], [1.839, 10.456, 15.046], [6.748, 2.186, 5.387], [0.634, 0.626, 10.914], [2.865, 2.581, 6.39], [6.34, 3.605, 7.498], [8.898, 7.745, 6.312], [1.711, 3.65, 5.953], [1.023, 4.974, 6.564], [5.766, 0.5, 7.153], [1.562, 7.036, 12.978], [8.412, 5.452, 15.166], [5.43, 6.338, 6.029], [4.28, 2.982, 5.75], [5.907, 2.416, 11.254], [6.027, 9.98, 8.404], [9.657, 0.68, 8.084], [10.012, 2.905, 11.493], [5.428, 6.012, 7.644], [2.886, 7.628, 7.88], [1.308, 4.886, 8.166], [1.741, 7.799, 11.528], [1.824, 6.606, 10.335], [9.919, 5.189, 6.372], [6.402, 0.307, 9.768], [1.27, 4.523, 12.713], [6.574, 5.019, 8.28], [10.076, 2.051, 8.878], [5.82, 3.424, 5.957], [1.744, 2.845, 10.207], [5.31, 0.929, 10.85], [5.016, 9.633, 14.448], [1.755, 5.668, 13.796], [6.456, 7.503, 5.599], [3.9, 1.248, 10.088], [10.272, 5.199, 10.44], [7.07, 8.876, 7.813], [6.504, 4.208, 17.911], [5.473, 3.919, 10.794], [6.55, 4.708, 9.86], [10.351, 4.446, 11.897], [4.073, 9.374, 13.004], [0.415, 9.663, 10.281], [3.097, 2.569, 7.989], [2.08, 8.963, 5.794], [1.762, 10.338, 6.624], [2.645, 7.499, 6.275], [8.332, 1.097, 7.274], [2.472, 10.2, 8.068], [7.482, 9.965, 5.453], [10.321, 6.966, 8.323], [1.888, 8.974, 9.87], [4.007, 6.961, 5.586], [0.723, 5.939, 9.329], [2.701, 10.066, 13.768], [2.395, 1.121, 5.869], [9.738, 9.928, 9.167], [4.108, 3.865, 9.951], [0.201, 0.15, 6.953], [9.241, 6.435, 7.202], [7.943, 5.784, 7.893], [0.324, 2.109, 10.353], [3.154, 8.936, 8.802], [0.57, 7.397, 17.324], [3.19, 2.606, 9.565], [5.884, 4.93, 5.301], [5.637, 4.185, 21.683], [5.64, 7.686, 21.676], [8.165, 0.692, 21.877], [8.061, 7.506, 19.208], [8.162, 7.69, 21.874], [4.381, 0.685, 23.26], [6.026, 0.548, 19.561], [9.63, 4.188, 23.272], [2.911, 7.682, 21.867], [4.169, 5.951, 16.641], [7.49, 0.69, 18.267], [0.39, 0.698, 21.678], [1.085, 4.833, 17.776], [1.616, 5.773, 20.066], [4.382, 4.183, 23.265], [0.106, 4.286, 19.493], [6.468, 6.254, 16.582], [5.671, 2.437, 23.64], [7.912, 1.734, 16.018], [0.386, 4.186, 21.689], [9.631, 7.688, 23.261], [7.938, 2.67, 18.195], [0.749, 7.646, 19.487], [3.231, 2.431, 23.694], [9.71, 6.183, 19.52], [6.314, 7.808, 15.317], [0.422, 9.44, 23.623], [1.55, 9.098, 15.969], [1.799, 9.436, 22.156], [0.388, 7.684, 21.678], [2.915, 0.688, 21.869], [3.232, 9.433, 23.681], [9.659, 8.843, 19.359], [0.485, 0.978, 19.506], [5.277, 3.92, 19.472], [5.496, 1.443, 16.17], [8.481, 5.943, 23.693], [9.634, 0.689, 23.263], [5.641, 0.696, 21.681], [1.795, 2.436, 22.168], [6.751, 9.139, 20.038], [5.67, 9.436, 23.627], [8.312, 6.706, 17.35], [7.047, 5.938, 22.165], [3.765, 2.177, 16.975], [8.162, 4.189, 21.886], [4.174, 9.796, 19.501], [3.232, 5.938, 23.691], [4.864, 7.723, 19.675], [7.049, 9.44, 22.164], [4.859, 1.877, 18.734], [4.398, 5.759, 19.67], [9.973, 5.632, 16.596], [6.85, 2.515, 20.045], [4.379, 7.683, 23.255], [1.794, 5.933, 22.168], [8.483, 9.439, 23.692], [2.89, 5.667, 18.198], [0.421, 5.94, 23.639], [7.047, 2.439, 22.17], [9.304, 4.05, 17.654], [3.079, 8.674, 11.833], [6.973, 6.112, 20.128], [3.382, 5.601, 14.261], [9.495, 2.432, 19.549], [0.803, 5.626, 15.1], [9.659, 8.923, 16.213], [2.405, 0.681, 18.511], [8.483, 2.438, 23.699], [5.67, 5.937, 23.632], [0.423, 2.435, 23.642], [2.911, 4.184, 21.883], [0.464, 8.485, 16.482], [6.696, 0.971, 15.916], [3.663, 3.724, 15.789], [2.864, 10.177, 19.274], [6.041, 7.544, 18.104], [1.739, 9.596, 20.007], [5.56, 5.09, 15.04], [2.483, 1.12, 15.913], [3.535, 3.773, 18.429], [10.221, 0.868, 17.525], [5.408, 6.148, 13.383], [6.078, 9.142, 15.08], [4.103, 5.0, 15.508], [9.224, 4.952, 12.932], [4.927, 7.814, 12.895], [9.353, 0.295, 16.07], [0.205, 0.477, 14.801], [2.909, 7.624, 18.828], [1.445, 2.587, 20.034], [8.344, 5.504, 13.799], [7.056, 10.142, 15.556], [5.148, 4.871, 12.052]]}, "structure_after_r2SCAN": {"cell_angstrom": [10.5, 10.5, 29.0], "elements": "Si Si O O O O O Si O O Si O O O Si O O O Si O O Si Si O O O O Si O O O O Si O Si O Si O Si O O O O O Si O Si Si Si O O Si Si O O O O O O Si O O O O O Si O Si Si O Si O O O O Hf O Hf Hf Hf O O O O O O Hf Hf Hf O O O Hf Hf Hf O O O O O Hf O O O O Hf Hf O O Hf O Hf O O O Hf Hf O O O Hf Hf O O Hf O Hf Hf O Hf O Hf O O O O O O O O O O O O B B O B O O O O O O Nb B B O O Nb O O O B O O", "tags": "0001110101000000110010010001101100011110110111111000000001011011000101102221221221121121121221121121222211112222121212121211112221221111111122221111111111111111111111", "positions_angstrom": [[7.484, 8.54, 6.265], [7.099, 0.85, 6.254], [1.597, 6.34, 5.923], [5.062, 10.448, 12.04], [7.422, 6.161, 13.108], [0.248, 8.522, 11.434], [4.735, 9.194, 8.932], [1.939, 10.42, 14.892], [6.748, 2.186, 5.387], [0.644, 0.604, 10.897], [2.865, 2.581, 6.39], [6.34, 3.605, 7.498], [8.898, 7.745, 6.312], [1.711, 3.65, 5.953], [1.023, 4.974, 6.564], [5.766, 0.5, 7.153], [1.691, 7.05, 12.917], [8.461, 5.408, 15.099], [5.43, 6.338, 6.029], [4.28, 2.982, 5.75], [5.954, 2.416, 11.245], [6.027, 9.98, 8.404], [9.657, 0.68, 8.084], [10.059, 2.887, 11.492], [5.428, 6.012, 7.644], [2.886, 7.628, 7.88], [1.308, 4.886, 8.166], [1.797, 7.803, 11.454], [1.848, 6.588, 10.296], [9.919, 5.189, 6.372], [6.438, 0.316, 9.741], [1.411, 4.523, 12.598], [6.574, 5.019, 8.28], [10.076, 2.051, 8.878], [5.82, 3.424, 5.957], [1.769, 2.819, 10.199], [5.358, 0.939, 10.823], [5.027, 9.508, 14.386], [1.896, 5.66, 13.687], [6.456, 7.503, 5.599], [3.936, 1.245, 10.084], [10.293, 5.186, 10.42], [7.07, 8.876, 7.813], [6.687, 4.097, 17.713], [5.509, 3.908, 10.772], [6.588, 4.696, 9.851], [10.453, 4.421, 11.856], [4.156, 9.337, 12.889], [0.393, 9.644, 10.276], [3.097, 2.569, 7.989], [2.08, 8.963, 5.794], [1.762, 10.338, 6.624], [2.645, 7.499, 6.275], [8.332, 1.097, 7.274], [2.472, 10.2, 8.068], [7.482, 9.965, 5.453], [10.321, 6.966, 8.323], [1.856, 8.95, 9.843], [4.007, 6.961, 5.586], [0.728, 5.937, 9.31], [2.774, 10.042, 13.6], [2.395, 1.121, 5.869], [9.718, 9.924, 9.168], [4.135, 3.856, 9.947], [0.201, 0.15, 6.953], [9.241, 6.435, 7.202], [7.943, 5.784, 7.893], [0.348, 2.088, 10.34], [3.154, 8.936, 8.802], [0.735, 7.326, 17.148], [3.215, 2.597, 9.56], [5.884, 4.93, 5.301], [5.818, 4.052, 21.486], [5.82, 7.553, 21.479], [8.346, 0.559, 21.68], [8.235, 7.403, 19.059], [8.343, 7.557, 21.677], [4.562, 0.552, 23.063], [6.178, 0.43, 19.355], [9.811, 4.055, 23.075], [3.092, 7.55, 21.67], [4.365, 5.862, 16.505], [7.613, 0.551, 18.036], [0.571, 0.566, 21.481], [1.249, 4.718, 17.601], [1.8, 5.642, 19.877], [4.563, 4.051, 23.068], [0.274, 4.151, 19.307], [6.646, 6.117, 16.422], [5.852, 2.305, 23.443], [8.028, 1.616, 15.804], [0.567, 4.053, 21.492], [9.812, 7.556, 23.064], [8.117, 2.531, 17.977], [0.933, 7.533, 19.293], [3.412, 2.298, 23.497], [9.899, 6.07, 19.32], [6.393, 7.688, 15.134], [0.603, 9.307, 23.426], [1.694, 9.063, 15.825], [1.98, 9.303, 21.958], [0.57, 7.552, 21.481], [3.096, 0.556, 21.672], [3.413, 9.301, 23.484], [9.852, 8.748, 19.196], [0.641, 0.841, 19.302], [5.478, 3.818, 19.281], [5.617, 1.364, 15.966], [8.662, 5.811, 23.496], [9.815, 0.557, 23.066], [5.822, 0.563, 21.484], [1.976, 2.303, 21.971], [6.936, 9.026, 19.859], [5.851, 9.304, 23.43], [8.477, 6.648, 17.209], [7.228, 5.805, 21.968], [3.911, 2.102, 16.788], [8.343, 4.056, 21.689], [4.343, 9.684, 19.306], [3.413, 5.806, 23.494], [5.02, 7.609, 19.481], [7.23, 9.307, 21.967], [5.025, 1.772, 18.538], [4.581, 5.648, 19.488], [10.122, 5.564, 16.479], [7.033, 2.38, 19.838], [4.56, 7.55, 23.058], [1.975, 5.8, 21.971], [8.664, 9.306, 23.495], [3.062, 5.535, 18.019], [0.602, 5.808, 23.442], [7.228, 2.307, 21.973], [9.454, 3.946, 17.488], [3.179, 8.643, 11.693], [7.172, 5.959, 19.935], [3.519, 5.608, 14.16], [9.661, 2.295, 19.356], [0.926, 5.588, 14.977], [9.805, 8.812, 16.004], [2.561, 0.553, 18.311], [8.664, 2.305, 23.502], [5.851, 5.804, 23.435], [0.604, 2.302, 23.445], [3.092, 4.052, 21.686], [0.613, 8.414, 16.302], [6.806, 0.864, 15.712], [3.796, 3.669, 15.629], [3.032, 10.059, 19.078], [6.212, 7.435, 17.94], [1.927, 9.47, 19.819], [5.705, 5.004, 14.877], [2.572, 1.1, 15.74], [3.718, 3.662, 18.271], [10.316, 0.747, 17.33], [5.561, 6.181, 13.288], [6.139, 9.029, 14.94], [4.264, 4.94, 15.346], [9.381, 4.907, 12.947], [5.065, 7.809, 12.702], [9.456, 0.174, 15.861], [0.315, 0.407, 14.623], [3.074, 7.506, 18.637], [1.609, 2.45, 19.834], [8.446, 5.475, 13.726], [7.138, 10.023, 15.357], [5.224, 4.874, 12.021]]}, "run_times": ["melt and quench of 2 cells with the learned potential PET-MAD, 64 runs (166 atoms): 2,622 to 7,358 s each on 4 vCPUs (AMD EPYC, Intel Xeon).", "r²SCAN relaxation, 128 runs (166 atoms): 108 to 1,376 s each on 16 vCPUs (AMD EPYC, Intel Xeon).", "HSE06 single point, 4 runs (166 atoms): 600 to 848 s each on 16 vCPUs (AMD EPYC, Intel Xeon)."]}